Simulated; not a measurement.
{"formula": "ZnV2O4", "space_group": "I4_1/a", "property": "infrared spectrum", "method": {"name": "PBEsol+U (U = 2.4 eV on V), from the harmonic vibrations at Γ and the Born charges", "program": "dft", "known_error": "In our tests of r²SCAN on 200 measured infrared and Raman lines of 41 crystals, half of the frequencies were within 1.6% and nine in ten within 7%, soft ones worst, but no intensity was compared with a measurement; none of those tests was in PBEsol+U."}, "notes": ["By symmetry, the optical modes are 3Ag + 4Bg + 4Eg, seen in Raman spectra alone; 6Au + 6Eu, seen in infrared spectra alone; and 6Bu, seen in neither.", "The magnetic order has less symmetry than the atoms, and the modes are averaged over its domains, so any splitting that it causes is left out.", "The lines are at their harmonic, transverse frequencies. Stability away from Γ wasn't calculated. Only some are described one by one, mostly the strongest. Intensities are areas, averaged over directions and for a mole of the formula as it's written. A relative one has the largest as 100, and is null where symmetry forbids the line. Brackets give the direction of the field that is absorbed. Only the main shares of the kinetic energy are given. A line with no motion named may still stretch bonds.", "The remaining notes are on the crystal's structure and ground state.", "In our tests on oxides, the gap in r²SCAN with a U missed measured ones by 0.5 eV on average, and was about as often too wide as too narrow.", "r²SCAN+U can choose the wrong magnetic order, or give one to a crystal that really has none.", "With a U, an order of the d orbitals can distort a crystal far more than it really does."], "values": {"infrared_active_lines": 12, "strongest_line_cm-1": 456, "its_intensity_km_per_mol": 2149, "total_intensity_km_per_mol": 5068, "highest_polar_longitudinal_frequency_cm-1": 669, "lines": [{"frequency_cm-1": 164, "symmetry": "Au (∥ c)", "relative_intensity": 1, "raman_active": false, "kinetic_energy": "Zn 48%, V 35%, O 16%"}, {"frequency_cm-1": 267, "symmetry": "Au (∥ c)", "relative_intensity": 6, "raman_active": false, "kinetic_energy": "V 93%"}, {"frequency_cm-1": 334, "symmetry": "Eu (⊥ c)", "relative_intensity": 10, "raman_active": false, "kinetic_energy": "V 63%, Zn 22%, O 15%"}, {"frequency_cm-1": 415, "symmetry": "Eu (⊥ c)", "relative_intensity": 7, "raman_active": false, "kinetic_energy": "O 75%, V 24%", "motion": "stretches V–O"}, {"frequency_cm-1": 423, "symmetry": "Au (∥ c)", "relative_intensity": 50, "raman_active": false, "kinetic_energy": "O 69%, V 31%", "motion": "stretches V–O"}, {"frequency_cm-1": 456, "symmetry": "Eu (⊥ c)", "relative_intensity": 100, "raman_active": false, "kinetic_energy": "O 67%, V 33%", "motion": "stretches V–O"}, {"frequency_cm-1": 467, "symmetry": "Au (∥ c)", "relative_intensity": 11, "raman_active": false, "kinetic_energy": "O 90%", "motion": "stretches V–O"}, {"frequency_cm-1": 589, "symmetry": "Au (∥ c)", "relative_intensity": 17, "raman_active": false, "kinetic_energy": "O 77%, V 22%", "motion": "stretches V–O and Zn–O"}, {"frequency_cm-1": 598, "symmetry": "Eu (⊥ c)", "relative_intensity": 23, "raman_active": false, "kinetic_energy": "O 78%, V 21%", "motion": "stretches V–O and Zn–O"}, {"frequency_cm-1": 663, "symmetry": "Ag", "relative_intensity": null, "raman_active": true, "kinetic_energy": "O 100%", "motion": "stretches Zn–O and V–O"}], "all_absorbing_lines_cm-1": [164, 165, 179, 267, 329, 334, 415, 423, 456, 467, 589, 598], "their_relative_intensities": [1, 4, 2, 6, 4, 10, 7, 50, 100, 11, 17, 23]}, "structure": {"origin_choice": 2, "cell": {"a": 5.976, "c": 8.332}, "sites": [["Zn", "4a", 0, 0.25, 0.125], ["V", "8d", 0, 0, 0.5], ["O", "16f", 0.0077, 0.0194, 0.7397]], "relaxed_in": "r²SCAN+U (U = 1 eV on V)", "starting_structure": "a measured one from the Crystallography Open Database"}, "ground_state": {"method": "r²SCAN+U", "program": "dft", "energy_above_hull_meV_per_atom": 0, "magnetic_order": "antiferromagnetic"}, "notes_on_the_results": {"notes": ["Perturbation theory here doesn't take r²SCAN+U with spin, so the crystal was relaxed again in PBEsol+U, with a U of 2.4 eV on V. These results are for that crystal, and the structure that is given is the one from which it began. The new cell is 0.8% smaller, and its gap on the k-mesh is 1.36 eV.", "The Born charges, as means over directions and each element's atoms, are 2.30 for Zn, 3.20 for V and −2.18 for O.", "The remaining notes are on the crystal's structure and ground state.", "The crystal's relaxation began in space group Fd-3m with 14 atoms in the primitive cell, and didn't keep that symmetry."]}, "run_times": {"this_property": ["PBEsol+U single point, 2 runs (28 atoms, 36 k-points, spin-polarised): 35 to 84 s each on 4 vCPUs.", "PBEsol+U search for the lowest filling of the orbitals (28 atoms, 8 k-points, spin-polarised, light settings): 3.9 min on 4 vCPUs (Intel Xeon).", "PBEsol+U relaxation, 2 runs (28 atoms, spin-polarised): 61 s (150 k-points, 2 steps) and 1.8 min (36 k-points, 7 steps) on 16 vCPUs.", "PBEsol+U single point with band energies, 3 runs (28 atoms, 150 k-points, spin-polarised): from 30 s (bands at 10 k-points) to 54 s (bands at 54 k-points) on 16 vCPUs (AMD EPYC), summing to 1.9 min.", "PBEsol+U DFPT Γ-point phonons, permittivity and Born charges with their ground state (28 atoms, 72 k-points, 96-point k-mesh for the field's response in a reduced basis, spin-polarised): 57 min on 16 vCPUs (AMD EPYC).", "Together these used 17 vCPU-hours."]}}